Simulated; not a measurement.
{"formula": "LiZrIrGe", "space_group": "F-43m", "property": "spin–orbit splittings at the band edges", "method": {"name": "r²SCAN with spin–orbit coupling", "program": "dft", "known_error": "In our tests on 11 semiconductors with no atom heavier than tellurium, r²SCAN's split-off energies were typically 5% under the measured ones (in Carrier and Wei, arXiv:cond-mat/0403409), while its gaps are usually too narrow, and its spin splittings have had only one test against measurement (Sakano et al., arXiv:1205.3005)."}, "notes": ["The bands, and so the gap, were made self-consistent with spin–orbit coupling, with no atom moved.", "Coordinates of k are in the reciprocal axes of the conventional cell.", "The remaining notes are on the crystal's structure and ground state.", "In an intermetallic compound, boride, carbide or silicide of a transition metal, the gap in r²SCAN can be too wide as well as too narrow."], "structure": {"cell": {"a": 6.251}, "sites": [["Li", "4a", 0, 0, 0], ["Zr", "4c", 0.25, 0.25, 0.25], ["Ir", "4b", 0.5, 0.5, 0.5], ["Ge", "4d", 0.75, 0.75, 0.75]], "relaxed_in": "r²SCAN", "starting_structure": "a calculated one from the Alexandria database"}, "values": {"r²SCAN_gap_without_the_coupling_eV": 1.84, "r²SCAN_gap_with_the_coupling_eV": 1.84, "valence_top_at": "near k = (0.53, 0.5, 0.47)", "conduction_bottom_at": "X", "valence_spin_splitting_meV": 6, "valence_spin_splitting_coefficient_α_eV_Å": 0.12, "conduction_spin_splitting_meV": 0, "conduction_spin_splitting_coefficient_α_eV_Å": "under 0.05"}, "ground_state": {"method": "r²SCAN", "program": "dft", "energy_above_hull_meV_per_atom": 0, "magnetic_order": "none"}, "notes_on_the_results": {"notes": ["Without the coupling, neither edge is a threefold level that lies clear of the other bands, so no split-off energy is given.", "Spins at the valence edge: the band's two branches lie 6.5 meV apart. The edge lies 0.040 Å⁻¹ from L, where time reversal makes them meet, and 1.9 meV higher than the band there. Near L they part by 2αk, with a linear coefficient α of 0.12 eV Å along [1 1 1] and next to nothing across it. The edge was found in a direction in which α is under 0.05 eV Å. The two branches carry next to no spin.", "Spins at the conduction edge: the band's two branches lie within 1 meV of each other. Near X they have no splitting that is linear in k, or one with a coefficient under 0.05 eV Å. The fit gives about 0.043, which is too small to be resolved here."]}, "run_times": {"this_property": ["r²SCAN+SOC single point with band energies (4 atoms, 5×5×5 k-mesh, with a search for the band edges over many further k-points): 6 s on 4 vCPUs (AMD EPYC)."]}}